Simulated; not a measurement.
{"formula": "C8H4N8Tl2", "space_group": "C2/c", "property": "electric field gradients and quadrupole couplings", "method": {"name": "r²SCAN+rVV10", "program": "dft", "known_error": "In our tests on 74 crystals, 83 quadrupole couplings of various elements lay typically 10% from the measured ones, and within 25% four times in five, though small ones can be far off."}, "notes": ["The gradients are for atoms at rest. Vzz is the tensor's principal value of largest size. A coupling is the size of eQVzz/h, for the isotope's tabulated quadrupole moment Q (Stone, IAEA, INDC(NDS)-0833, 2021). A site's number counts its element's sites in the structure's order.", "Spin–orbit coupling is left out, which can move the gradients at and beside Tl. In our tests it moved some heavy elements' by next to nothing, and Bi's in Bi₂Se₃ by over half.", "We haven't compared a gradient at Tl with measurement, so the known error doesn't cover it.", "Our tests had no ²H, and no ¹⁴N in a molecule. Where water or a CH₃, NH₃ or NH₄ group turns, a measured coupling is an average, and can be far smaller.", "The remaining notes are on the crystal's structure and ground state.", "The gap in r²SCAN+rVV10 is typically 20 to 30% too narrow, by our tests.", "With spin–orbit coupling a gap in r²SCAN+rVV10 is usually too narrow, so it needn't be nearer the real one than the gap without."], "structure": {"cell": {"a": 24.369, "b": 3.806, "c": 12.757, "beta": 116.99}, "sites": [["Tl", "8f", 0.0554, 0.0117, 0.425], ["C", "8f", 0.1404, 0.4086, 0.2906], ["C", "8f", 0.1962, 0.3289, 0.3972], ["C", "8f", 0.2015, 0.4177, 0.5079], ["C", "8f", 0.2455, 0.1598, 0.3906], ["N", "8f", 0.0496, 0.4177, 0.6759], ["N", "8f", 0.0736, 0.4372, 0.112], ["N", "8f", 0.0907, 0.4317, 0.7888], ["N", "8f", 0.1304, 0.325, 0.1813], ["H", "8f", 0.1646, 0.4458, 0.016], ["H", "8f", 0.2419, 0.0867, 0.3056]], "relaxed_in": "r²SCAN+rVV10", "starting_structure": "a measured one from the Crystallography Open Database"}, "values": {"sites": {"Tl": {"Vzz_1e21_V_per_m2": 8.55, "asymmetry": 0.76}, "C1": {"Vzz_1e21_V_per_m2": -1.77, "asymmetry": 0.73}, "C2": {"Vzz_1e21_V_per_m2": 2.37, "asymmetry": 0.64}, "C3": {"Vzz_1e21_V_per_m2": 2.92, "asymmetry": 0.15}, "C4": {"Vzz_1e21_V_per_m2": 3.02, "asymmetry": 0.13}, "N1": {"Vzz_1e21_V_per_m2": -7.69, "asymmetry": 0.7, "Vzz_axis": "at 53° to its shortest bond (to N)", "isotope": "14N", "quadrupole_coupling_size_MHz": 3.8, "highest_NQR_line_MHz": 3.52}, "N2": {"Vzz_1e21_V_per_m2": -8.01, "asymmetry": 0.59, "Vzz_axis": "at 55° to its shortest bond (to N)", "isotope": "14N", "quadrupole_coupling_size_MHz": 3.96, "highest_NQR_line_MHz": 3.56}, "N3": {"Vzz_1e21_V_per_m2": -7.52, "asymmetry": 0.52, "Vzz_axis": "at 65° to its shortest bond (to N)", "isotope": "14N", "quadrupole_coupling_size_MHz": 3.72, "highest_NQR_line_MHz": 3.27}, "N4": {"Vzz_1e21_V_per_m2": -8.57, "asymmetry": 0.37, "Vzz_axis": "at 65° to its shortest bond (to N)", "isotope": "14N", "quadrupole_coupling_size_MHz": 4.23, "highest_NQR_line_MHz": 3.56}, "H1": {"Vzz_1e21_V_per_m2": 2.9, "asymmetry": 0.05, "isotope": "2H", "quadrupole_coupling_size_MHz": 0.201, "highest_NQR_line_MHz": 0.153}, "H2": {"Vzz_1e21_V_per_m2": 2.86, "asymmetry": 0.05, "isotope": "2H", "quadrupole_coupling_size_MHz": 0.198, "highest_NQR_line_MHz": 0.151}}}, "ground_state": {"method": "r²SCAN+rVV10", "program": "dft", "energy_above_hull_meV_per_atom": 243, "magnetic_order": "none"}, "notes_on_the_results": {"notes": ["By Löwdin's projections, N1's p orbital along the axis of Vzz holds 1.43 electrons, and the two across it 1.10 each on average; N2's p orbital along the axis of Vzz holds 1.44 electrons, and the two across it 1.09 each on average; N4's p orbital along the axis of Vzz holds 1.54 electrons, and the two across it 1.12 each on average. These counts move charge from anions to cations, so they compare only between sites with like neighbours, and to about 0.03 electron. In our tests such counts followed large changes of a gradient, but not always those of about 10%."]}, "run_times": {"this_property": ["r²SCAN+rVV10 single point with electric field gradients (44 atoms, 80 k-points): 24 s on 16 vCPUs (AMD EPYC).", "r²SCAN+rVV10 single point (44 atoms, 80 k-points): 30 s on 16 vCPUs (AMD EPYC).", "Together these used 14 vCPU-minutes."]}}